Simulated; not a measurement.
{"formula": "Ga4AlSb5", "space_group": "R3m", "property": "point defect", "of": {"defect": "Ga vacancy", "site": ["Ga", "3a", 0, 0, 0]}, "method": {"name": "HSE06 supercell at one k-point, with the atoms held where r²SCAN+rVV10 left them after a search in PBEsol, and corrected for its size", "program": "VASP 6.6.1, with our DFT code for the band gap and the permittivities, and pydefect 0.10.1 for the correction", "known_error": "This sort of defect wasn't checked systematically, but donors' levels deeper than 0.1 eV were 0.3 eV from measured ones on average, and anion vacancies' 0.5 eV; it binds localised holes less deeply than our study in r²SCAN, by up to 2 eV in the widest gaps."}, "notes": ["Charges from +1 to −3 were calculated, in a supercell of 70 atoms whose images lie 11.4 Å apart. There, at one mean-value k-point, away from Γ, VASP relaxed 24 defect structures with PBEsol, and then, with r²SCAN+rVV10, the best at each charge that the defect held. A relaxation stops, often at its first step in the second functional, once it is predicted to gain under 4 meV more in the first or 8 meV in the second, and that gain is counted. One that runs out of steps may have up to 50 meV left. The size correction (after Kumagai and Oba) uses a static permittivity of 15.0 to 15.2 by axis. Of three sites it is on the one that is lowest at a charge of −3, by 0.01 and 0.07 eV in PBEsol. Its other charges were started only there, and on another site its levels may differ. Of the four sites that Ga has, only three were calculated.", "The remaining notes are on the crystal's structure and ground state.", "Without spin–orbit coupling, a narrow gap in r²SCAN+rVV10 of a compound of Sb, Te, Hg or Tl can be too wide as well as too narrow.", "With spin–orbit coupling a gap in r²SCAN+rVV10 is usually too narrow, so it needn't be nearer the real one than the gap without."], "caution": "Some of these results are doubtful; see the notes after them.", "structure": {"cell": {"a": 4.325, "c": 52.961}, "sites": [["Ga", "3a", 0, 0, 0], ["Ga", "3a", 0, 0, 0.2004], ["Ga", "3a", 0, 0, 0.3998], ["Ga", "3a", 0, 0, 0.6002], ["Al", "3a", 0, 0, 0.8], ["Sb", "3a", 0, 0, 0.0499], ["Sb", "3a", 0, 0, 0.2503], ["Sb", "3a", 0, 0, 0.4498], ["Sb", "3a", 0, 0, 0.6501], ["Sb", "3a", 0, 0, 0.8504]], "relaxed_in": "r²SCAN+rVV10", "starting_structure": "a guess, made by putting other elements into another crystal's structure, and relaxing or resizing it with learned potentials"}, "values": {"host_band_gap_eV": 0.96, "stable_charges": null, "transition_levels": [{"charges": "+1/-2", "above_valence_band_eV": null, "below_conduction_band_eV": null}, {"charges": "-2/-3", "above_valence_band_eV": 0.77, "below_conduction_band_eV": 0.2}]}, "ground_state": {"method": "r²SCAN+rVV10", "program": "our DFT code", "energy_above_hull_meV_per_atom": 1, "magnetic_order": "none"}, "notes_on_the_results": {"notes": ["VASP then ran HSE06 on four of the defect's structures and on the perfect cell, with the atoms held. Those are the states that were stable in r²SCAN or might become so, and the hybrid hasn't tested any other charge. The valence-band top is the perfect cell's highest level, moved by r²SCAN's step from its k-point to the true top, and the gap of 1.0 eV is HSE06's by our DFT code. These values leave out spin–orbit coupling, which narrows the ground state's gap by 0.21 eV.", "As the Fermi level rises through the gap, the defect's charge seems to go from +1 to −2, then −3. (+1/−2) isn't settled: at a charge of 0, a further hole may well be held like the one before it, but this method can't show by how much. The charge of +1 may not be stable at all, since the state at a charge of −1 may lie lower. (−2/−3) lies 0.77 eV above the valence-band top and 0.20 eV below the conduction-band bottom.", "Counting from the valence-band top, the study from r²SCAN+rVV10's energies, in the same gap, has (0/−1) not settled; (−1/−2) not settled; (−2/−3) at 0.71 eV. That study's energy at a charge of −2 isn't plain r²SCAN's, whose self-interaction tends to spread a carrier. The trapped hole's energy is taken from its orbital, as calculated in the same structure without that carrier. Not all of that study's levels are settled.", "At a charge of −3, its 4 nearest Sb (at first 2.65 Å away) move about 0.35 Å inwards. At a charge of −2, with one unpaired electron and 42% of the atoms' spin on two Sb, its 4 nearest Sb (at first 2.65 Å away) move about 0.35 Å inwards. At a charge of +1, one Sb atom nearby moves 2.3 Å, into the empty site, and then has 3 Sb at 2.87 Å.", "With self-interaction taken out, the study in r²SCAN traps a hole 0.71 eV from the valence-band top, at a charge of −2. Methods can differ by half an eV or more on such a carrier, even on one structure.", "At a charge of −1 or above, the vacancy's holes can bond the anions around it in many ways. So further starting structures brought those anions together, or moved one towards the empty site. The most promising new structures, if any, were also relaxed in r²SCAN+rVV10, and count where it finds them clearly lower. A still lower one isn't ruled out. That near the conduction-band bottom, and at so high a charge, (−2/−3) may not lie in the gap at all, given the error of the correction for the cell's size.", "These further numbers aren't settled. By HSE06's own states, at +1, −2 and −3, (+1/−2) lies 0.20 eV above the valence-band top.", "At a charge of +1 it has in effect become Sb on Ga's site beside a vacancy of Sb. No barrier to that change was calculated, so a plain vacancy may persist, with other levels. Only the nearest neighbours are listed, so longer bonds may be left out."]}, "run_times": {"this_property": ["Our DFT code, r²SCAN single point, 2 runs (10 atoms): 9 s (49 k-points) and 15 s (169 k-points) on 4 vCPUs (AMD EPYC).", "Our DFT code, r²SCAN single point with band energies, 3 runs (10 atoms, 100 k-points): from 14 s (bands at 7 k-points) to 27 s (bands at 55 k-points) on 4 vCPUs (AMD EPYC), summing to 57 s.", "Our DFT code, HSE06 single point with band energies (10 atoms, 64 k-points, bands at 2 k-points): 2.0 min on 16 vCPUs (AMD EPYC).", "Our DFT code, r²SCAN DFPT Γ-point phonons, permittivity and Born charges with their ground state (10 atoms, 169 k-points, further k-points of its own for the field's response): 4.4 min on 16 vCPUs (AMD EPYC).", "pydefect, finite-size charge corrections, 37 runs: 2 to 5 s each on 4 vCPUs, summing to 86 s.", "Its runs, timed or not, include those on the perfect crystal, and the semilocal search for the defect's structures."]}}